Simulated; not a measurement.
{"formula": "RbLiTcCl6", "space_group": "P-31c", "property": "refractive index and optical absorption", "method": {"name": "r²SCAN+rVV10 by independent particles, moved to HSE06's gap, without excitons, local fields, phonons or spin–orbit coupling", "program": "dft", "known_error": "We have no test on magnets, and in our tests on 54 other crystals with direct gaps over 1.2 eV, it missed the refractive index measured below the gap by 3% on average."}, "notes": ["In a magnet one shift for all transitions is crude, and those within an ion's own shell, which colour many such crystals, are missing.", "The onsets share the error of HSE06's gap. In our one test on a magnet of a 4d or 5d metal HSE06's gap was about 2 eV wider than the measured one, and in 44 magnetic insulators of 3d metals it missed by 0.7 eV on average.", "The remaining notes are on the crystal's structure and ground state.", "Without a U, the gap in r²SCAN+rVV10 of a compound with moments on an open d shell can be several times too narrow.", "r²SCAN+rVV10 can choose the wrong magnetic order, or give one to a crystal that really has none."], "caution": "Some of these results are doubtful; see the notes after them.", "structure": {"cell": {"a": 6.338, "c": 14.512}, "sites": [["Rb", "2b", 0, 0, 0], ["Li", "2c", "1/3", "2/3", 0.25], ["Tc", "2d", "2/3", "1/3", 0.25], ["Cl", "12i", 0.0195, 0.3733, 0.6558]], "relaxed_in": "r²SCAN+rVV10", "starting_structure": "a calculated one from the Alexandria database"}, "values": {"refractive_index_at_long_wavelengths": 1.8, "electronic_permittivity": 3.25, "refractive_index_at_589_nm": 1.86, "refractive_index_at_589_nm_by_polarisation": {"across c": 1.87, "along c": 1.85}, "birefringence_at_long_wavelengths": 0.017, "birefringence_at_589_nm": 0.028, "abbe_number": 17, "onset_of_direct_absorption_at_1_per_μm_eV": 3.41, "onset_above_band_gap_eV": 0.1, "onset_of_direct_absorption_at_10_per_μm_eV": 4.11, "direct_absorption_at_589_nm_per_μm": 0, "efficiency_of_an_ideal_solar_cell_0.5_μm_thick_by_direct_absorption_percent": 1.3}, "ground_state": {"method": "r²SCAN+rVV10", "program": "dft", "energy_above_hull_meV_per_atom": 57, "magnetic_order": "antiferromagnetic"}, "notes_on_the_results": {"notes": ["Every transition is moved up by 1.17 eV, which makes the least direct gap 3.32 eV, as in HSE06. That is also its band gap, to within 0.02 eV.", "The transition across r²SCAN+rVV10's least direct gap is forbidden or nearly so: its Kane energy 2|p|²/m is under 0.01 eV. The first transition at that point whose mean Kane energy is 1 eV or more lies 1.14 eV higher.", "Some polarisation reaches 1 per μm at 3.38 eV, and at 3.51 eV all of them do, a spread of 0.13 eV. By axis, it is first reached at 3.39 eV across c and 3.51 eV along c.", "Up to 10 eV, the mean ε₂, smoothed by 0.1 eV, has 6 peaks, of which the lowest in energy and the most prominent are 0.53 at 3.5 eV, 4.0 at 4.7 eV, 3.6 at 7.0 eV and 3.4 at 7.7 eV.", "The order of its spins splits polarisations that the given structure makes alike, so the spread of the onsets is unsure, and the birefringence may owe something to that order."]}, "run_times": {"this_property": ["HSE06 single point with band energies (36 atoms, 6 k-points, bands at 8 k-points, spin-polarised): 2.6 min on 32 vCPUs (Intel Xeon).", "r²SCAN+rVV10 single point with independent-particle optics (36 atoms, 54 k-points, 337 bands, k·p interpolation between the k-points, spin-polarised): 4.8 min on 16 vCPUs (Intel Xeon).", "r²SCAN+rVV10 single point with independent-particle optics (36 atoms, 54 k-points, 1 k-point for the optics, 85 empty bands, spin-polarised): 56 s on 16 vCPUs (AMD EPYC).", "Together these used 2.9 vCPU-hours."]}}